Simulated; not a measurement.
{"formula": "Sr2Te2S5", "space_group": "P-1", "property": "orbital make-up of the electronic states", "method": {"name": "r²SCAN+rVV10, with Löwdin's projections of the states", "program": "our DFT code", "known_error": "In our tests on 61 crystals, our DFT code and VASP agreed within 0.05 eV on a centre and 1 point on a share nine times in ten, but another choice of orbitals often changes a share by 10 to 60% of itself, and typically moves a centre by 0.1 eV, or by 0.3 for an early metal's d and 0.7 for a metal's p."}, "notes": ["Our DFT code projects the states on free atoms' orbitals, made orthogonal by Löwdin's method, and our own script averages over energy, so counts and shares are approximate.", "A shell's centre is the mean energy of the middle 80% of its filled states, over all its element's atoms, and its marks are the means around their 10% and 90% points. Its count includes its share of the bonds, so a formally empty shell has one too.", "Energies are from the valence-band top, and states are counted down to −17 eV. A shell may have gaps between its marks, so its centre is a mean and needn't be a level. Weight in a distant band can pull a mark far out, and the centre too.", "The shares of the highest filled and the lowest empty state are means over any states that are degenerate with them. Those within 0.3 eV can differ, since a flatter band nearby can outweigh that state.", "The rest of the states lies in shells that aren't named, such as most elements' outer s, or in no orbital, as between the atoms. Most metals' empty p shells aren't projected on, so their neighbours' counts and shares take in part of that weight.", "The empty d shell of Sr is projected on for the shares, and not for the counts.", "The d shell of Sr is wide enough to take in part of the neighbours' states, so its weight in the filled states can be too high.", "These states are calculated without spin–orbit coupling, which would split Te 5p.", "The remaining notes are on the crystal's structure and ground state.", "Without spin–orbit coupling, a narrow gap in r²SCAN+rVV10 of a compound of Sb, Te, Hg or Tl can be too wide as well as too narrow."], "values": {"filled_shells": {"Te 5s": {"electrons_per_atom": 1.8, "centre_eV": -11.94, "lower_mark_eV": -14.7, "upper_mark_eV": -6.4}, "Te 5p": {"electrons_per_atom": 3.5, "centre_eV": null, "lower_mark_eV": null, "upper_mark_eV": -0.5}, "S 3p": {"electrons_per_atom": 4.8, "centre_eV": -2.75, "lower_mark_eV": -5.3, "upper_mark_eV": -1.2}}, "shares_within_0.3_eV_of_the_valence_band_top_percent": {"Te 5p": 50, "S 3p": 40, "Sr 4d": 4, "the rest": 6}, "shares_within_0.3_eV_of_the_conduction_band_bottom_percent": {"S 3p": 42, "Te 5p": 37, "Sr 4d": 7, "Te 5s": 6, "the rest": 8}, "shares_of_the_highest_filled_state_percent": {"Te 5p": 49, "S 3p": 43, "Sr 4d": 2, "the rest": 5}, "shares_of_the_lowest_empty_state_percent": {"S 3p": 45, "Te 5p": 35, "Te 5s": 6, "Sr 4d": 4, "the rest": 10}}, "structure": {"cell": {"a": 5.747, "b": 5.952, "c": 7.972, "alpha": 66.98, "beta": 79.7, "gamma": 84.4}, "sites": [["Sr", "2i", 0.3224, 0.6337, 0.2281], ["Te", "2i", 0.2268, 0.9337, 0.6986], ["S", "1a", 0, 0, 0], ["S", "2i", 0.196, 0.5766, 0.6333], ["S", "2i", 0.4153, 0.1601, 0.1716]], "relaxed_in": "r²SCAN+rVV10", "starting_structure": "a calculated one from the Alexandria database"}, "ground_state": {"method": "r²SCAN+rVV10", "program": "our DFT code", "energy_above_hull_meV_per_atom": 86, "magnetic_order": "none"}, "notes_on_the_results": {"notes": ["Part of Te 5p lies far down, among the s bands, which pull its lower mark down to −10.0 eV, and can pull its centre too, which comes out at −4.19 eV, so neither is given as a value."]}, "run_times": {"this_property": ["Our DFT code, r²SCAN+rVV10 single point with density of states, 2 runs (9 atoms, 120 k-points, 800-point k-mesh for the density of states): 37 to 42 s each on 16 vCPUs (AMD EPYC).", "Of these, the runs added for the analysis of the shells (methods run: r²SCAN+rVV10) used 9.9 vCPU-minutes.", "Of these, the runs added for the analysis of the band edges (methods run: r²SCAN+rVV10) used 11 vCPU-minutes.", "A calculation may also rest on runs that weren't added for it."]}}